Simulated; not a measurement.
{"formula": "YOF", "space_group": "Pnma", "property": "point defect", "of": {"defect": "N on O's site"}, "method": {"name": "r²SCAN supercell at one k-point, searched from several starting structures in PBEsol, corrected for its size, and set against HSE06's band edges", "program": "VASP 6.6.1, with our DFT code for the band edges and the permittivity, and pydefect 0.10.1 for the correction", "known_error": "Twenty-four acceptors' levels were 0.26 eV from measured ones on average, and mostly too deep; formation energies were 0.5 eV off for Schottky and Frenkel pairs, nearly all in halides, and a like calculation of neutral oxygen vacancies was 0.8 eV off."}, "notes": ["Charges from +3 to −1 were calculated, in a supercell of 96 atoms whose images lie 11.0 Å apart. There, at one mean-value k-point, away from Γ, VASP relaxed 20 defect structures with PBEsol, and then, with r²SCAN, the best at each charge that the defect held. A relaxation stops, often at its first step in the second functional, once it is predicted to gain under 4 meV more in the first or 8 meV in the second, and that gain is counted. One that runs out of steps may have up to 50 meV left. The size correction (after Kumagai and Oba) uses a static permittivity of 8.4 to 13.8 by axis.", "The remaining notes are on the crystal's structure and ground state.", "The gap in r²SCAN is typically 20 to 30% too narrow, by our tests."], "caution": "Some of these results are doubtful; see the notes after them.", "values": {"host_band_gap_eV": 6.66, "stable_charges": null, "transition_levels": [{"charges": "+3/+2", "above_valence_band_eV": 1.39, "below_conduction_band_eV": 5.26}, {"charges": "+2/+1", "above_valence_band_eV": null, "below_conduction_band_eV": null}, {"charges": "+1/0", "above_valence_band_eV": null, "below_conduction_band_eV": null}, {"charges": "0/-1", "above_valence_band_eV": 2.38, "below_conduction_band_eV": 4.28}], "formation_energy_with_fermi_level_at_valence_band_top_eV": {"+3": -2.91, "+2": -1.52, "+1": null, "0": 2.42, "-1": 4.8}, "formation_energy_with_fermi_level_in_mid_gap_eV": 1.47, "growth_for_these_energies": {"favours_the_defect": "most", "chemical_potentials_from_elements_at_0_K_eV": {"N": -1.03, "O": -4.58}, "in_equilibrium_with": ["N₂ gas at 1000 K and 1 bar", "solid YN from the Materials Project", "solid Y₃O₂F₅ (structure by analogy)"]}, "unpaired_electrons": {"+3": 2, "+2": 1, "+1": 0, "0": 1, "-1": 0}, "capture_of_a_carrier": {"charge_before": 0, "captures": "electron", "zero_phonon_line_eV": 4.28, "relaxation_energy_eV": 1.34, "mean_phonon_energy_meV": 52, "huang_rhys_factor": 25.9, "classical_barrier_to_nonradiative_capture_eV": 1.62, "emission_peak_if_radiative_eV": 2.94, "emission_width_at_300_K_eV": 0.71}}, "structure": {"cell": {"a": 10.961, "b": 3.697, "c": 4.064}, "sites": [["Y", "4c", 0.1014, 0.25, 0.2467], ["O", "4c", 0.0165, 0.25, 0.7449], ["F", "4c", 0.2736, 0.25, 0.5884]], "relaxed_in": "r²SCAN", "starting_structure": "a calculated one from the Alexandria database"}, "ground_state": {"method": "r²SCAN", "program": "our DFT code", "energy_above_hull_meV_per_atom": 19, "magnetic_order": "none"}, "notes_on_the_results": {"notes": ["Aligned by the mean electrostatic potential, HSE06's valence-band top lies 0.73 eV below r²SCAN's, and its conduction-band bottom 0.32 eV above r²SCAN's, whose gap is 5.61 eV with the supercell's settings. Unless it is said below, a deep level stays put while those edges move, so its depth changes by that edge's shift.", "At a charge of −1, it has 4 Y at 2.19 Å, where O had 4 Y at 2.23 to 2.26 Å. At a charge of 0, with one unpaired electron and 66% of the atoms' spin on one N, it has 4 Y at 2.30 Å and 3 O at 2.66 to 2.78 Å, where O had 4 Y at 2.23 to 2.26 Å and 3 O at 2.74 to 2.80 Å. At a charge of +2, with one unpaired electron and 85% of the atoms' spin on one N and one O, it has 1 O at 1.40 Å and 2 Y at 2.35 to 2.38 Å, where O had 4 Y at 2.23 to 2.26 Å (of which 2 Y are now 2.65 to 2.69 Å away), and lies 0.5 Å off the site, and one O atom has moved 0.8 Å towards the defect's site. At a charge of +3, with two unpaired electrons and 87% of the atoms' spin on one N and one O, it has 1 O at 1.28 Å, where O had 4 Y at 2.23 to 2.26 Å (of which 4 Y are now 2.56 to 2.67 Å away), and lies 0.3 Å off the site, and one O atom has moved 1.2 Å towards the defect's site.", "At a charge of 0 the defect can capture an electron from the conduction-band bottom, which frees 4.28 eV. The atoms then move, by 2.5 amu^½ Å in mass-weighted distance, and give 1.34 eV to phonons, so the emission peaks at 2.94 eV. Of that relaxation, 0.41 eV is the correction for the cell's size, mostly for the ions' polarisation beyond it. The motion and its forces are only those within the cell. By the forces that set off that motion, the phonons' mean energy is 52 meV, and so the Huang–Rhys factor is 26. That makes the band 0.62 eV wide at half its height in the cold, and 0.71 eV at 300 K. The two states' parabolas cross 1.6 eV up, which is the classical barrier to capture without light. Any error in HSE06's gap passes into these energies. Stiff modes rule the phonons' mean energy, so the Huang–Rhys factor is a lower bound. The electron is taken from its band's edge, though by this method it first traps itself in this crystal, by 0.69 eV, which would lower the zero-phonon line by as much. In our tests in GaN, this method's emission peaks were 0.15 to 0.9 eV too low.", "The closed shell at a charge of +1 came out unstable beside a stable open one, from whose structure it wasn't started. So a lower form or spin of it may have been missed, and its energy and levels aren't settled.", "These numbers aren't settled, and are only for information. The charges that came out stable are +3, +2, 0 and −1. With the Fermi level at the valence-band top, the formation energy came out at 0.77 eV at a charge of +1. Counted from the valence-band top, the runs put the level (+2/0) at 1.97 eV.", "F₂, N₂ and O₂ are taken as no richer than at 1000 K and 1 bar, and all else is at 0 K. With the Fermi level less than 0.97 eV above the valence-band top, or less than 1.86 eV below the conduction-band bottom, its energy is below zero, so it would form until it had pushed the Fermi level back.", "Its structure at a charge of +1 isn't described here, and may differ by bonds that are broken or made. No charge more positive than +3 was calculated, though it may reach one, so a level may be missing, and the formation energy too high. Each charge's spin was chosen at a k-point that splits degenerate levels, and in PBEsol unless another came close there, so a higher one may be the true one. Only the nearest neighbours are listed, so longer bonds may be left out. HSE06 often makes so wide a gap too narrow, by a few tenths of an eV or, in the widest, by over 2 eV, so levels may lie further from one edge or both than is given, and one just inside the true gap may be missed. The edges' error also passes into the formation energies of charged states, and of those with a shallow or localised carrier.", "The remaining notes are on the crystal's structure and ground state.", "The crystal lies 19 meV per atom above another structure of this formula, a measured one (COD 2106385) in space group R-3m."]}, "run_times": {"this_property": ["Our DFT code, r²SCAN single point (12 atoms, 60 k-points): 7 s on 4 vCPUs (AMD EPYC).", "Our DFT code, HSE06 single point (12 atoms, 36 k-points): 25 s on 16 vCPUs (AMD EPYC).", "Our DFT code, r²SCAN single point with band energies (12 atoms, 120 k-points, bands at 4 k-points): 13 s on 4 vCPUs (AMD EPYC).", "Our DFT code, r²SCAN DFPT Γ-point phonons, permittivity and Born charges with their ground state (12 atoms, 60 k-points, further k-points of its own for the field's response): 19 s on 16 vCPUs (AMD EPYC).", "pydefect, finite-size charge corrections, 24 runs: 2 to 4 s each on 4 vCPUs (AMD EPYC), summing to 58 s.", "Its runs, timed or not, include those on the perfect crystal, and any on an element, but not those behind its hull of competing phases."]}}